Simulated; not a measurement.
{"material": "amorphous Hf₆₂Al₂₂Si₈Zr₈ oxide", "nominal_atomic_percent": {"Al": 7.61, "Hf": 21.45, "O": 65.4, "Si": 2.77, "Zr": 2.77}, "how_its_cells_were_made": "The learned potential PET-MAD-S 1.6 cooled 6 melts of about 101 atoms (starting temperature 4000 to 4400 K) at 89 to 97 K/ps, with its pressure corrected to DFT's, to 45% of their starting temperature, and then to 300 K in a few ps. VASP, in r²SCAN+rVV10 without spin, then relaxed each glass's atoms and volume at 0 K. Springs kept the hot anions from pairing. So fast a quench leaves more disorder than a real glass has, and the composition may really crystallise or unmix.", "cell": "Number 2 of 6. One cell's values scatter about the glass's.", "atoms_in_the_cell": {"Al": 8, "Hf": 22, "O": 66, "Si": 2, "Zr": 3}, "structure": {"method": "A learned potential's quench, last relaxed in r²SCAN+rVV10 by our DFT code.", "cubic_cell_side_angstrom": 10.544, "positions_angstrom": {"Al": [[4.12, 0.81, 4.44], [8.99, 8.78, 9.42], [9.3, 2.52, 3.86], [10.19, 6.28, 7.95], [3.05, 5.48, 2.96], [3.12, 7.35, 0.54], [5.53, 8.01, 9.5], [0.59, 9.83, 1.01]], "Hf": [[1.06, 4.72, 10.15], [5.55, 1.65, 6.8], [8.74, 0.57, 6.8], [6.94, 8.42, 1.57], [1.9, 0.16, 6.26], [0.51, 1.61, 8.72], [5.85, 2.61, 2.8], [2.66, 7.15, 7.26], [3.74, 2.5, 9.9], [10.3, 6.81, 1.66], [5.68, 5.35, 8.24], [4.82, 8.0, 4.28], [3.67, 10.04, 1.86], [8.17, 3.79, 6.75], [5.45, 5.0, 0.84], [6.69, 0.3, 9.46], [2.99, 9.88, 9.35], [8.67, 4.02, 10.43], [7.5, 7.85, 6.46], [1.65, 7.92, 4.21], [0.21, 5.06, 4.82], [4.43, 4.37, 5.28]], "O": [[8.27, 6.9, 1.59], [2.69, 1.18, 8.54], [4.14, 5.78, 6.92], [5.53, 1.91, 8.84], [2.32, 8.96, 0.53], [1.54, 6.43, 0.58], [9.53, 1.06, 4.76], [9.78, 5.13, 6.66], [5.14, 2.99, 0.98], [3.83, 5.94, 1.47], [1.35, 6.17, 8.4], [7.89, 1.99, 2.75], [3.84, 3.04, 6.85], [6.0, 8.67, 5.62], [2.05, 4.42, 5.79], [7.25, 8.7, 10.01], [2.25, 9.12, 7.66], [10.05, 8.48, 0.25], [3.96, 6.09, 4.32], [0.38, 3.17, 3.53], [6.1, 7.05, 2.89], [6.07, 6.37, 10.18], [7.33, 4.44, 1.5], [4.91, 8.52, 0.87], [4.11, 1.43, 2.66], [4.51, 4.43, 9.6], [7.45, 2.03, 6.01], [8.77, 4.01, 4.62], [4.82, 9.91, 3.59], [3.69, 7.47, 9.31], [3.13, 8.18, 2.83], [1.98, 3.59, 8.6], [5.92, 4.4, 3.62], [6.91, 0.07, 1.14], [7.41, 6.25, 5.36], [9.31, 2.41, 7.67], [4.11, 0.37, 6.19], [6.09, 4.11, 6.58], [5.05, 9.68, 9.04], [9.6, 6.35, 3.69], [0.93, 0.17, 10.02], [3.3, 3.8, 3.42], [5.19, 2.23, 4.74], [0.14, 0.12, 7.33], [9.62, 0.35, 1.78], [2.39, 1.18, 4.49], [9.14, 7.71, 8.0], [0.84, 9.57, 4.97], [1.4, 6.0, 3.26], [6.22, 7.28, 7.93], [1.75, 0.34, 2.05], [7.5, 4.38, 8.68], [3.9, 0.66, 0.21], [8.71, 10.48, 8.96], [10.1, 4.81, 1.23], [7.99, 2.01, 0.1], [7.87, 9.17, 3.13], [10.37, 2.98, 10.07], [0.33, 8.61, 2.64], [2.3, 3.23, 0.73], [9.77, 5.45, 9.44], [1.26, 2.13, 6.68], [3.18, 8.29, 5.5], [8.73, 9.31, 5.73], [1.04, 6.81, 5.82], [6.81, 0.12, 7.42]], "Si": [[2.26, 3.35, 6.98], [8.21, 1.05, 1.4]], "Zr": [[9.55, 9.78, 3.89], [2.06, 2.28, 2.69], [7.65, 5.74, 3.36]]}}, "density": {"method": "The volume that VASP's r²SCAN+rVV10 gave after the learned potential's quench.", "known_error": "It was 4% from the measured density (root mean square) in 45 oxide glasses and dense films.", "g_per_cm3": 7.83}, "thermal_conductivity": {"method": "Calculated by the harmonic theory of Allen and Feldman, in r²SCAN+rVV10 without spin, by our plane-wave PAW DFT code. That relaxed the cell's atoms again at its volume, to 0.003 eV/Å, and found its force constants by perturbation theory, at 500 eV and Γ. They were interpolated to 4×4×4 wavevectors, with the long-ranged forces of the Born charges. A mode's diffusivity sums its couplings to the others by the heat flux, and we gave that sum's delta function a Gaussian's standard deviation of 1.2 meV, which is four spacings of the lower half of the modes. The modes have Bose–Einstein statistics, and the structure is frozen at every temperature. Anharmonicity, the long free paths of sound waves, any electrons' heat and a film's interfaces are left out.", "known_error": "It usually reads low, and it failed its check on films. For about 55 bulk oxide glasses at room temperature, it gave a median 0.8 of the measured value, and 0.65 to 1.1 for eight in ten. About a quarter of those were measured as diffusivities, which we multiplied by our own heat capacities. For 19 oxide and nitride films the median was 0.8 too, but that range was 0.5 to 1.6, and it predicted the changes between one laboratory's films no better than assuming none. In–Zn and In–Ga–Zn oxides read 0.45 to 0.75, and no oxide of Hf or Zr could be checked. Other temperatures are nearly unchecked, and the cold values can be much lower still, as Si₃N₄'s was at 100 K.", "at_300_k_w_per_m_k": 0.864, "along_x_y_and_z_at_300_k_w_per_m_k": [0.87, 0.852, 0.869], "by_temperature_w_per_m_k": {"100 K": 0.383, "150 K": 0.554, "200 K": 0.69, "250 K": 0.79, "300 K": 0.864, "400 K": 0.957, "500 K": 1.01, "600 K": 1.04}}, "dielectric_response": {"method": "Perturbation theory in r²SCAN+rVV10 by our DFT code, on a shifted 2×2×2 mesh, with the ions' part from the harmonic modes at Γ. One soft mode can dominate that part in a cell.", "known_error": "These weren't themselves checked against measurements. In 356 oxide cells both constants were a median 2% above those of a method in VASP, whose static constant erred by about 25% against measured oxides. That one was 1.6 to 1.8 times too high for five of nine films with much La or Zr, and only 0.4 to 0.6 of the four highest measured constants, those of Nb₂O₅, SrTa₂O₆, LaLuO₃ and a bismuth borate.", "electronic_dielectric_constant": 4.09, "static_dielectric_constant": 16.6, "mean_born_charges_e": {"Al": 3.04, "Hf": 4.91, "O": -2.34, "Si": 3.32, "Zr": 5.08}}, "run_times": ["r²SCAN+rVV10 relaxation, perturbation theory with a field and Allen–Feldman sums in our DFT code (101 atoms): 743 s on 16 vCPUs (AMD EPYC)."]}